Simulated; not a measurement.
{"formula": "Rb8Au2O3", "space_group": "C2/m", "property": "effective masses", "method": {"name": "r²SCAN+rVV10 without spin–orbit coupling or phonons, as the bare bands' conductivity masses, averaged over each edge's carriers at 300 K", "program": "The DFT code and BoltzTraP2 26.3.1"}, "notes": ["A carrier's mass is the harmonic mean over directions.", "The distance to the next band is the least at one k-point, among the states within 0.1 eV of the edge.", "Spin–orbit coupling on its heavy atoms can change the masses markedly.", "Values are capped at 50 mₑ. A heavier mass is only rough, and the interpolation's noise can make it far too light.", "Coordinates of k are in the reciprocal axes of the conventional cell."], "caution": "Some of these results are doubtful; see the notes after them.", "structure": {"cell": {"a": 16.044, "b": 8.379, "c": 7.141, "beta": 108.56}, "sites": [["Rb", "4i", 0.0922, 0, 0.3997], ["Rb", "4i", 0.3878, 0, 0.4978], ["Rb", "8j", 0.0948, 0.2184, 0.8847], ["Au", "4i", 0.2718, 0, 0.8329], ["O", "2a", 0, 0, 0], ["O", "4h", 0, 0.259, 0.5]], "relaxed_in": "r²SCAN+rVV10", "starting_structure": "a calculated one from the Alexandria database"}, "values": {"electron_mass_mₑ": 0.51, "electron_masses_by_direction_mₑ": {"at 8° from a": 0.35, "along b": 0.66, "at 8° from the normal to the ab plane": 0.67}, "electron_density_of_states_mass_mₑ": 0.52, "effective_density_of_conduction_states_at_300_K_per_cm3": 9.4e+18, "conduction_bottom_at": "zone-boundary point k = (1, 0, 0)", "distance_to_the_next_conduction_band_eV": 0.56, "hole_mass_mₑ": 12, "hole_masses_by_direction_mₑ": {"along c": 6.7, "along b": 11, "normal to the bc plane": "over 50"}, "hole_density_of_states_mass_mₑ": 13, "effective_density_of_valence_states_at_300_K_per_cm3": 1.1e+21, "valence_top_at": "zone-boundary point k = (0.5, 0.5, 0)", "distance_to_the_next_valence_band_eV": 0.0}, "ground_state": {"method": "r²SCAN+rVV10", "program": "dft", "energy_above_hull_meV_per_atom": 51, "magnetic_order": "none"}, "notes_on_the_results": {"notes": ["Holes, whose edge lies at the zone-boundary point k = (0.5, 0.5, 0): 6.67 mₑ along c, 10.6 along b and 1400 normal to the bc plane, with a harmonic mean of 12.3. Their density-of-states mass, with all bands and valleys, is 12.7 mₑ. At the edge's own wavevector, the next band lies 0.20 eV lower. Among the states within 0.1 eV of the edge, that vertical distance falls to zero.", "The gap of these bands, 0.94 eV, is well under HSE06's with spin–orbit coupling, 1.76, so their edges may be other states than the real ones, or have other shapes.", "The remaining notes are on the crystal's structure and ground state.", "In our tests on compounds of Rh, Ir, Pd, Pt or Au with oxygen or a halogen, so narrow a gap in r²SCAN+rVV10 was typically 45 to 65% narrower than HSE06's, which may itself be too wide."], "on_the_method": {"known_error": "We have no test on bands as narrow as its holes', whose masses depend strongly on the functional, and whose real carriers often hop as small polarons."}}, "run_times": {"this_property": ["r²SCAN+rVV10 single point with band energies, 5 runs (13 atoms, 24 k-points): from 8 s (bands at 181 k-points) to 27 s (bands at 320 k-points) on 16 vCPUs, summing to 97 s.", "r²SCAN+rVV10 single point with band energies (13 atoms, 24 k-points, bands at 5 k-points): 13 s on 4 vCPUs (Intel Xeon).", "BoltzTraP2, band interpolation and Boltzmann transport (13 atoms, 11 bands, 472 irreducible k-points): 24 s on 4 vCPUs (AMD EPYC).", "Together these used 28 vCPU-minutes."]}}